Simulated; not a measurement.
{"formula": "BaYCuTe2Se", "space_group": "Cmcm", "property": "point defect", "of": {"defect": "Ba vacancy"}, "method": {"name": "DD-RSH-CAM supercell at one k-point, with the atoms held where r²SCAN+rVV10 left them after a search in PBEsol, and corrected for its size", "program": "VASP 6.6.1, with our DFT code for the band gap and the permittivities, and pydefect 0.10.1 for the correction"}, "notes": ["Charges from +2 to −2 were calculated, in a supercell of 48 atoms whose images lie 9.8 Å apart. There, at one mean-value k-point, away from Γ, VASP relaxed 18 defect structures with PBEsol, and then, with r²SCAN+rVV10, the best at each charge that the defect held. A relaxation stops, often at its first step in the second functional, once it is predicted to gain under 4 meV more in the first or 8 meV in the second, and that gain is counted. One that runs out of steps may have up to 50 meV left. The size correction (after Kumagai and Oba) uses a static permittivity of 13.5 to 15.3 by axis.", "The remaining notes are on the crystal's structure and ground state.", "r²SCAN+rVV10 puts Cu's and Ag's filled d levels too high, so such a compound's gap is typically 0.6 to 1.1 eV too narrow, and can close.", "With spin–orbit coupling a gap in r²SCAN+rVV10 is usually too narrow, so it needn't be nearer the real one than the gap without."], "caution": "Some of these results are doubtful; see the notes after them.", "structure": {"cell": {"a": 4.327, "b": 14.663, "c": 10.849}, "sites": [["Ba", "4c", 0, 0.2693, 0.25], ["Y", "4a", 0, 0, 0], ["Cu", "4c", 0, 0.5293, 0.25], ["Te", "8f", 0, 0.3595, 0.5609], ["Se", "4c", 0, 0.9383, 0.25]], "relaxed_in": "r²SCAN+rVV10", "starting_structure": "a calculated one from the Open Quantum Materials Database"}, "values": {}, "ground_state": {"method": "r²SCAN+rVV10", "program": "our DFT code", "energy_above_hull_meV_per_atom": 0, "magnetic_order": "none"}, "notes_on_the_results": {"notes": ["VASP then ran DD-RSH-CAM on three of the defect's structures and on the perfect cell, with the atoms held. Those are the states that were stable in r²SCAN or might become so, and the hybrid hasn't tested any other charge. The valence-band top is the perfect cell's highest level, moved by r²SCAN's step from its k-point to the true top, and the gap of 1.5 eV is DD-RSH-CAM's by our DFT code. These values leave out spin–orbit coupling, which narrows the ground state's gap by 0.14 eV. DD-RSH-CAM's share of exact exchange falls from 100% at short range to 13% at long range, which is the inverse of the crystal's electronic permittivity, and is half way between at 0.4 Å. In our tests DD-RSH-CAM gives Cu₂O its measured gap, but makes those of CuCl, CuBr and CuI 0.5 to 0.8 eV too wide.", "Its levels in DD-RSH-CAM aren't settled, since at a charge of −1 a carrier has a wide orbital, which in so small a cell gains up to 0.2 eV too much by exchange with itself.", "Counting from the valence-band top, the study from r²SCAN+rVV10's energies, in HSE06's gap of 1.3 eV, has (0/−1) shallow, about 0.03 eV from the valence-band top by a hydrogen-like model; (−1/−2) shallow, about 0.12 eV from the valence-band top by a hydrogen-like model.", "These further numbers aren't settled. By DD-RSH-CAM's own states, at +2, −1 and −2, (+2/−1) lies 0.02 eV above the valence-band top, and (−1/−2) lies 0.36 eV above the valence-band top. The energy of so spread a hole depends on the cell. At its one k-point, the perfect crystal's highest filled level lies 0.29 eV below the valence-band top, and the hole gains up to 0.21 eV by exchange with itself."], "on_the_method": {"known_error": "This sort of defect wasn't checked systematically, but donors' levels deeper than 0.1 eV were 0.4 eV from measured ones on average, and anion vacancies' 0.2 eV."}}, "run_times": {"this_property": ["Our DFT code, r²SCAN DFPT permittivity and Born charges with their ground state (12 atoms, 80 k-points, 240-point k-mesh for the density and further k-points of its own for the field's response): 2.0 min on 16 vCPUs (AMD EPYC).", "Our DFT code, RPA@r²SCAN dielectric matrix at one q-point with its ground state (12 atoms, 3 k-points, 1,436 empty bands, 150 eV screening cutoff): 53 s on 16 vCPUs (Intel Xeon).", "Our DFT code, DD-RSH-CAM single point (12 atoms, 60 k-points): 2.2 min on 16 vCPUs (Intel Xeon).", "Our DFT code, DD-RSH-CAM's screened stand-in single point with band energies (12 atoms, 60 k-points, bands at 2 k-points): 6.1 min on 16 vCPUs (Intel Xeon).", "Our DFT code, r²SCAN single point, 2 runs (12 atoms): 13 s (48 k-points) and 18 s (120 k-points) on 4 vCPUs (AMD EPYC).", "Our DFT code, r²SCAN single point with band energies (12 atoms, 80 k-points, bands at 71 k-points): 13 s on 16 vCPUs (AMD EPYC).", "Our DFT code, r²SCAN single point with band energies (12 atoms, 80 k-points, bands at 15 k-points): 19 s on 4 vCPUs (AMD EPYC).", "Our DFT code, HSE06 single point with band energies (12 atoms, 60 k-points, bands at 2 k-points): 3.5 min on 16 vCPUs (Intel Xeon).", "Our DFT code, HSE06 single point (12 atoms, 60 k-points): 2.0 min on 16 vCPUs (Intel Xeon).", "Our DFT code, r²SCAN single point with band energies (12 atoms, 81 k-points, bands at 4 k-points): 17 s on 4 vCPUs (Intel Xeon).", "Our DFT code, r²SCAN DFPT Γ-point phonons, permittivity and Born charges with their ground state (12 atoms, 80 k-points, 240-point k-mesh for the density and further k-points of its own for the field's response): 2.9 min on 16 vCPUs (Intel Xeon).", "pydefect, finite-size charge corrections, 13 runs: 2 to 4 s each on 4 vCPUs (AMD EPYC), summing to 36 s.", "Its runs, timed or not, include those on the perfect crystal, and the semilocal search for the defect's structures."]}}